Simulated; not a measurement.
{"formula": "Tl4TmY3S8", "space_group": "R-3m", "property": "band gap", "method": {"name": "HSE06, without phonons or spin–orbit coupling, but for the values that name the coupling", "program": "our DFT code", "known_error": "In our tests on six semiconductors with 4f electrons in the core, HSE06's gap was narrower than the measured one, mostly an edge of absorption, by 0.35 eV on average and by up to 0.6."}, "notes": ["Whether the gap is direct is left open, since the calculated cell is nearly 4 copies of a smaller one, whose bands it folds together.", "Real 4f levels can lie within the gap, and absorb light below it.", "The remaining notes are on the crystal's structure and ground state.", "Tm is calculated as trivalent, with its 4f electrons held in the core, so their moment and levels are left out. Its PAW file is pslibrary's, regenerated with an added f projector that was set by agreement with VASP.", "Tm's empty 4f level may really lie below the conduction band, and narrow the gap.", "The ground state's values with spin–orbit coupling are our DFT code's without it, plus the changes that VASP finds in r²SCAN, since our DFT code can't add it with our PAW files that hold 4f electrons in the core."], "caution": "The crystal's structure or ground state is in some doubt; see the notes after the results.", "values": {"band_gap_eV": 1.98, "gap_type": null, "least_direct_gap_eV": null, "band_gap_with_spin_orbit_eV": 1.84}, "structure": {"cell": {"a": 7.954, "c": 22.376}, "sites": [["Tl", "3a", 0, 0, 0], ["Tl", "9e", 0.5, 0, 0], ["Tm", "3b", 0, 0, 0.5], ["Y", "9d", 0.5, 0, 0.5], ["S", "6c", 0, 0, 0.2335], ["S", "18h", 0.1648, 0.8352, 0.5663]], "relaxed_in": "r²SCAN+rVV10", "starting_structure": "a calculated one from the Alexandria database"}, "ground_state": {"method": "r²SCAN+rVV10", "program": "our DFT code", "energy_above_hull_meV_per_atom": 1, "band_gap_eV": 1.65, "band_gap_with_spin_orbit_eV": 1.51, "magnetic_order_without_4f_moments": "none"}, "notes_on_the_results": {"notes": ["The gap with spin–orbit coupling is HSE06's, less the 0.14 eV that the coupling takes from the gap in VASP's r²SCAN on this structure. That is only an estimate, and may be too wide, since VASP's band edges weren't searched for. The coupling can't be added in our DFT code, since our PAW files with 4f electrons in the core are only scalar-relativistic.", "The remaining notes are on the crystal's structure and ground state.", "The ground state's band edges weren't searched for again with spin–orbit coupling, so its gap with that may be too wide."]}, "run_times": {"this_property": ["Our DFT code, HSE06 single point with band energies (16 atoms, 25 k-points, bands at 1 k-point): 58 s on 16 vCPUs (Intel Xeon)."]}}